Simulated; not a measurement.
{"series": "Quadrupole couplings: oxygen vacancies in amorphous Ga–Zn oxides", "what_changes": "Zn's share of the cations, and the rate of cooling where the members' names differ in it", "about": "These values are gathered from the members' own records, and the series may have further members that aren't given here. A pair of members is compared in the methods that have both. The methods disagree on it if two put it in opposite orders, each by more than any stated margin, and it's otherwise too close to tell if one is within that margin. Signs are counted likewise. A percentage is null where the mean size is within the margin. Agreement between methods doesn't show that they're right.", "quantities": [{"quantity": "the mean over a film of the size of ¹⁷O's C_Q at the most changed O within 4 Å at charge +2, in MHz", "methods_and_checks": ["Plane-wave PAW DFT in VASP 6.6.1, with the potentials In_d, Ga_d_GW, Zn, O and H, at 450 eV, in a periodic amorphous cell of about 72 metal atoms, made self-consistent at the one k-point (¼, ¼, ¼). Each run begins with a rough one in PBEsol, which in a charged cell gives a BRMIX warning, as it starts from neutral atoms. Every run is a single point at a structure that r²SCAN relaxed in our DFT code, in a cell that a learned potential had quenched. A defect's structure is a minimum from a search about one site. It needn't be the lowest there, nor its charge the stable one. The cell has one defect for about 100 O, and a uniform background cancels any charge. Its O are matched to the perfect film's by the least movement, which also names any vacant site, and a distance from the defect is from the nearest of that site and its H. r²SCAN and LAK are meta-GGAs, and HSE06 is a screened hybrid. A quadrupole coupling, as NMR sees it, is C_Q = eQV_zz/h, where V_zz is the largest principal value in size of the electric field gradient at the nucleus, with the atoms at rest and no spin. η is that tensor's asymmetry, from 0 to 1, and near 1 the sign of C_Q means little. Q is 2.85783 for ²H, −25.58 for ¹⁷O, 772 for ¹¹⁵In, 107 for ⁷¹Ga and 122 for ⁶⁷Zn, in mb (Pyykkö, Mol. Phys. 116, 1328, 2018), the last good to 8%. The cores are frozen, so their polarisation is left out. The atoms described are any H, any hydroxyl's O, the nearest metal to any H on metal and, where electrons are trapped, the nearby metal or pair of metals whose spheres gain most s electrons in r²SCAN. Beside an H, those must also match the metals that hold the electrons in our DFT code. If that leaves no O or no metal, the most changed one is added, which is that within 4 Å whose 1s level the defect moves most, up or down. In, Ga and Zn count as bonded to O within 2.65, 2.35 and 2.5 Å, and to H within 2.45, 2.2 and 2.25, and H to O within 1.3. Against PySCF's r²SCAN with all electrons in 11 small molecules, the gradients at In, Ga and Zn were on average 10 to 12% too small with the usual potentials, and 2 to 4% with semicore ones, which free the next s and p shells. With either they were about 4% too small at O, and 3% too large at H. In four cells of amorphous InGaZnO₄, semicore potentials raised In's by 10%, Ga's by 9% and Zn's by 4%. No value here is corrected for that. In five defects' cells with the usual potentials, a cutoff of 600 eV or four k-points moved an element's in r²SCAN by under 1% on average. No larger cell was tried, and no second code has repeated a film. Against seven measured couplings of Zn, Ga and O in crystalline oxides and hydroxides, r²SCAN's median miss was 20%, which misses our bar of 15%, LAK's 20% and HSE06's 18%. r²SCAN's were 20 to 26% too small at three Ga, 43% at the one Zn, and up to 17% too large at three O. With semicore potentials, which we tried afterwards, its median miss was 18%. We found none at In or H, or in a film. Sites with no such form, which can be most of them, give no value. Two sites that lead to one form count once, and a quantity is over those that have it in all its methods. The methods share their atoms, so they can agree on a difference that is only the sample's scatter."], "members": [{"member": "In:Ga:Zn = 0:1:0, cooled at 10 K/ps", "note": "Over 39 values, with a standard error of about 0.17. In 10, the form lies over another that a wider search found at its site. In 15, the form leaves a lasting rearrangement of the film. In 2, the form relaxes to another structure in HSE06.", "r²SCAN": 5.58, "LAK": 5.28, "HSE06": 5.73}, {"member": "In:Ga:Zn = 0:5:1, cooled at 10 K/ps", "note": "Over 35 values, with a standard error of about 0.23. In 16, the form leaves a lasting rearrangement of the film. In 9, the form lies over another that a wider search found at its site.", "r²SCAN": 5.36, "LAK": 5.05, "HSE06": 5.53}, {"member": "In:Ga:Zn = 0:2:1, cooled at 10 K/ps", "note": "Over 34 values, with a standard error of about 0.22. In 15, the form leaves a lasting rearrangement of the film. In 3, the form lies over another that a wider search found at its site.", "r²SCAN": 4.98, "LAK": 4.68, "HSE06": 5.15}, {"member": "In:Ga:Zn = 0:1:1, cooled at 10 K/ps", "note": "Over 36 values, with a standard error of about 0.25. In 19, the form leaves a lasting rearrangement of the film. In 8, the form lies over another that a wider search found at its site.", "r²SCAN": 4.5, "LAK": 4.23, "HSE06": 4.65}, {"member": "In:Ga:Zn = 0:1:2, cooled at 30 K/ps", "note": "Over 31 values, with a standard error of about 0.24. In 6, the form lies over another that a wider search found at its site. In 18, the form leaves a lasting rearrangement of the film.", "r²SCAN": 3.97, "LAK": 3.75, "HSE06": 4.1}, {"member": "In:Ga:Zn = 0:1:5, cooled at 30 K/ps", "note": "Over 29 values, with a standard error of about 0.23. In 12, the form leaves a lasting rearrangement of the film. In 4, the form lies over another that a wider search found at its site.", "r²SCAN": 3.17, "LAK": 2.99, "HSE06": 3.28}], "agreement": {"margin": 0.35, "all methods": {"on_each_member's_sign": {"agree": 6, "disagree": 0}, "on_each_pair's_order": {"agree": 14, "disagree": 0, "too_close_to_tell": 1}}, "LAK against r²SCAN": {"on_each_member's_sign": {"agree": 6, "disagree": 0}, "on_each_pair's_order": {"agree": 14, "disagree": 0, "too_close_to_tell": 1}, "mean_difference": -0.263, "mean_absolute_difference_as_percent_of_the_mean_size": 5.7, "mean_absolute_difference_in_changes_between_members_as_percent_of_their_mean_size": 5.5}, "HSE06 against r²SCAN": {"on_each_member's_sign": {"agree": 6, "disagree": 0}, "on_each_pair's_order": {"agree": 14, "disagree": 0, "too_close_to_tell": 1}, "mean_difference": 0.147, "mean_absolute_difference_as_percent_of_the_mean_size": 3.2, "mean_absolute_difference_in_changes_between_members_as_percent_of_their_mean_size": 2.5}}}, {"quantity": "the mean over a film of the size of ¹⁷O's C_Q at the most changed O within 4 Å at charge 0, in MHz", "methods_and_checks": ["Plane-wave PAW DFT in VASP 6.6.1, with the potentials In_d, Ga_d_GW, Zn, O and H, at 450 eV, in a periodic amorphous cell of about 72 metal atoms, made self-consistent at the one k-point (¼, ¼, ¼). Each run begins with a rough one in PBEsol, which in a charged cell gives a BRMIX warning, as it starts from neutral atoms. Every run is a single point at a structure that r²SCAN relaxed in our DFT code, in a cell that a learned potential had quenched. A defect's structure is a minimum from a search about one site. It needn't be the lowest there, nor its charge the stable one. The cell has one defect for about 100 O, and a uniform background cancels any charge. Its O are matched to the perfect film's by the least movement, which also names any vacant site, and a distance from the defect is from the nearest of that site and its H. r²SCAN and LAK are meta-GGAs, and HSE06 is a screened hybrid. A quadrupole coupling, as NMR sees it, is C_Q = eQV_zz/h, where V_zz is the largest principal value in size of the electric field gradient at the nucleus, with the atoms at rest and no spin. η is that tensor's asymmetry, from 0 to 1, and near 1 the sign of C_Q means little. Q is 2.85783 for ²H, −25.58 for ¹⁷O, 772 for ¹¹⁵In, 107 for ⁷¹Ga and 122 for ⁶⁷Zn, in mb (Pyykkö, Mol. Phys. 116, 1328, 2018), the last good to 8%. The cores are frozen, so their polarisation is left out. The atoms described are any H, any hydroxyl's O, the nearest metal to any H on metal and, where electrons are trapped, the nearby metal or pair of metals whose spheres gain most s electrons in r²SCAN. Beside an H, those must also match the metals that hold the electrons in our DFT code. If that leaves no O or no metal, the most changed one is added, which is that within 4 Å whose 1s level the defect moves most, up or down. In, Ga and Zn count as bonded to O within 2.65, 2.35 and 2.5 Å, and to H within 2.45, 2.2 and 2.25, and H to O within 1.3. Against PySCF's r²SCAN with all electrons in 11 small molecules, the gradients at In, Ga and Zn were on average 10 to 12% too small with the usual potentials, and 2 to 4% with semicore ones, which free the next s and p shells. With either they were about 4% too small at O, and 3% too large at H. In four cells of amorphous InGaZnO₄, semicore potentials raised In's by 10%, Ga's by 9% and Zn's by 4%. No value here is corrected for that. In five defects' cells with the usual potentials, a cutoff of 600 eV or four k-points moved an element's in r²SCAN by under 1% on average. No larger cell was tried, and no second code has repeated a film. Against seven measured couplings of Zn, Ga and O in crystalline oxides and hydroxides, r²SCAN's median miss was 20%, which misses our bar of 15%, LAK's 20% and HSE06's 18%. r²SCAN's were 20 to 26% too small at three Ga, 43% at the one Zn, and up to 17% too large at three O. With semicore potentials, which we tried afterwards, its median miss was 18%. We found none at In or H, or in a film. Sites with no such form, which can be most of them, give no value. Two sites that lead to one form count once, and a quantity is over those that have it in all its methods. The methods share their atoms, so they can agree on a difference that is only the sample's scatter."], "members": [{"member": "In:Ga:Zn = 0:1:0, cooled at 10 K/ps", "note": "Over 33 values, with a standard error of about 0.18. In 6, the form leaves a lasting rearrangement of the film. In 1, the form lies over another that a wider search found at its site.", "r²SCAN": 5.37, "LAK": 5.06, "HSE06": 5.54}, {"member": "In:Ga:Zn = 0:5:1, cooled at 10 K/ps", "note": "Over 32 values, with a standard error of about 0.23. In 5, the form leaves a lasting rearrangement of the film.", "r²SCAN": 4.53, "LAK": 4.26, "HSE06": 4.68}, {"member": "In:Ga:Zn = 0:2:1, cooled at 10 K/ps", "note": "Over 32 values, with a standard error of about 0.19. In 8, the form leaves a lasting rearrangement of the film.", "r²SCAN": 4.95, "LAK": 4.67, "HSE06": 5.11}, {"member": "In:Ga:Zn = 0:1:1, cooled at 10 K/ps", "note": "Over 32 values, with a standard error of about 0.25. In 3, the form leaves a lasting rearrangement of the film.", "r²SCAN": 4.23, "LAK": 3.99, "HSE06": 4.37}, {"member": "In:Ga:Zn = 0:1:2, cooled at 30 K/ps", "note": "Over 28 values, with a standard error of about 0.23. In 7, the form leaves a lasting rearrangement of the film.", "r²SCAN": 3.6, "LAK": 3.37, "HSE06": 3.72}, {"member": "In:Ga:Zn = 0:1:5, cooled at 30 K/ps", "note": "Over 28 values, with a standard error of about 0.18. In 2, the form leaves a lasting rearrangement of the film.", "r²SCAN": 3.42, "LAK": 3.22, "HSE06": 3.54}], "agreement": {"margin": 0.36, "all methods": {"on_each_member's_sign": {"agree": 6, "disagree": 0}, "on_each_pair's_order": {"agree": 13, "disagree": 0, "too_close_to_tell": 2}}, "LAK against r²SCAN": {"on_each_member's_sign": {"agree": 6, "disagree": 0}, "on_each_pair's_order": {"agree": 13, "disagree": 0, "too_close_to_tell": 2}, "mean_difference": -0.255, "mean_absolute_difference_as_percent_of_the_mean_size": 5.9, "mean_absolute_difference_in_changes_between_members_as_percent_of_their_mean_size": 5.2}, "HSE06 against r²SCAN": {"on_each_member's_sign": {"agree": 6, "disagree": 0}, "on_each_pair's_order": {"agree": 13, "disagree": 0, "too_close_to_tell": 2}, "mean_difference": 0.143, "mean_absolute_difference_as_percent_of_the_mean_size": 3.3, "mean_absolute_difference_in_changes_between_members_as_percent_of_their_mean_size": 2.7}}}, {"quantity": "the mean over a film of the size of ⁷¹Ga's C_Q at a metal with a share of the trapped electrons at charge 0, in MHz", "methods_and_checks": ["Plane-wave PAW DFT in VASP 6.6.1, with the potentials In_d, Ga_d_GW, Zn, O and H, at 450 eV, in a periodic amorphous cell of about 72 metal atoms, made self-consistent at the one k-point (¼, ¼, ¼). Each run begins with a rough one in PBEsol, which in a charged cell gives a BRMIX warning, as it starts from neutral atoms. Every run is a single point at a structure that r²SCAN relaxed in our DFT code, in a cell that a learned potential had quenched. A defect's structure is a minimum from a search about one site. It needn't be the lowest there, nor its charge the stable one. The cell has one defect for about 100 O, and a uniform background cancels any charge. Its O are matched to the perfect film's by the least movement, which also names any vacant site, and a distance from the defect is from the nearest of that site and its H. r²SCAN and LAK are meta-GGAs, and HSE06 is a screened hybrid. A quadrupole coupling, as NMR sees it, is C_Q = eQV_zz/h, where V_zz is the largest principal value in size of the electric field gradient at the nucleus, with the atoms at rest and no spin. η is that tensor's asymmetry, from 0 to 1, and near 1 the sign of C_Q means little. Q is 2.85783 for ²H, −25.58 for ¹⁷O, 772 for ¹¹⁵In, 107 for ⁷¹Ga and 122 for ⁶⁷Zn, in mb (Pyykkö, Mol. Phys. 116, 1328, 2018), the last good to 8%. The cores are frozen, so their polarisation is left out. The atoms described are any H, any hydroxyl's O, the nearest metal to any H on metal and, where electrons are trapped, the nearby metal or pair of metals whose spheres gain most s electrons in r²SCAN. Beside an H, those must also match the metals that hold the electrons in our DFT code. If that leaves no O or no metal, the most changed one is added, which is that within 4 Å whose 1s level the defect moves most, up or down. In, Ga and Zn count as bonded to O within 2.65, 2.35 and 2.5 Å, and to H within 2.45, 2.2 and 2.25, and H to O within 1.3. Against PySCF's r²SCAN with all electrons in 11 small molecules, the gradients at In, Ga and Zn were on average 10 to 12% too small with the usual potentials, and 2 to 4% with semicore ones, which free the next s and p shells. With either they were about 4% too small at O, and 3% too large at H. In four cells of amorphous InGaZnO₄, semicore potentials raised In's by 10%, Ga's by 9% and Zn's by 4%. No value here is corrected for that. In five defects' cells with the usual potentials, a cutoff of 600 eV or four k-points moved an element's in r²SCAN by under 1% on average. No larger cell was tried, and no second code has repeated a film. Against seven measured couplings of Zn, Ga and O in crystalline oxides and hydroxides, r²SCAN's median miss was 20%, which misses our bar of 15%, LAK's 20% and HSE06's 18%. r²SCAN's were 20 to 26% too small at three Ga, 43% at the one Zn, and up to 17% too large at three O. With semicore potentials, which we tried afterwards, its median miss was 18%. We found none at In or H, or in a film. Sites with no such form, which can be most of them, give no value. Two sites that lead to one form count once, and a quantity is over those that have it in all its methods. The methods share their atoms, so they can agree on a difference that is only the sample's scatter."], "members": [{"member": "In:Ga:Zn = 0:1:0, cooled at 10 K/ps", "note": "Over 60 values, with a standard error of about 0.9. In 12, the form leaves a lasting rearrangement of the film. In 2, the form lies over another that a wider search found at its site.", "r²SCAN": 22.1, "LAK": 23.3, "HSE06": 23.0}, {"member": "In:Ga:Zn = 0:5:1, cooled at 10 K/ps", "note": "Over 58 values, with a standard error of about 0.8. In 10, the form leaves a lasting rearrangement of the film.", "r²SCAN": 22.5, "LAK": 23.6, "HSE06": 23.5}, {"member": "In:Ga:Zn = 0:2:1, cooled at 10 K/ps", "note": "Over 52 values, with a standard error of about 1.0. In 14, the form leaves a lasting rearrangement of the film.", "r²SCAN": 21.5, "LAK": 22.5, "HSE06": 22.5}, {"member": "In:Ga:Zn = 0:1:1, cooled at 10 K/ps", "note": "Over 38 values, with a standard error of about 1.4. In 5, the form leaves a lasting rearrangement of the film.", "r²SCAN": 22.7, "LAK": 23.6, "HSE06": 23.7}, {"member": "In:Ga:Zn = 0:1:2, cooled at 30 K/ps", "note": "Over 27 values, with a standard error of about 1.4. In 8, the form leaves a lasting rearrangement of the film.", "r²SCAN": 19.8, "LAK": 20.7, "HSE06": 20.8}, {"member": "In:Ga:Zn = 0:1:5, cooled at 30 K/ps", "note": "Over 17 values, with a standard error of about 1.4.", "r²SCAN": 17.6, "LAK": 18.6, "HSE06": 18.6}], "agreement": {"margin": 2.0, "all methods": {"on_each_member's_sign": {"agree": 6, "disagree": 0}, "on_each_pair's_order": {"agree": 8, "disagree": 0, "too_close_to_tell": 7}}, "LAK against r²SCAN": {"on_each_member's_sign": {"agree": 6, "disagree": 0}, "on_each_pair's_order": {"agree": 8, "disagree": 0, "too_close_to_tell": 7}, "mean_difference": 1.02, "mean_absolute_difference_as_percent_of_the_mean_size": 4.8, "mean_absolute_difference_in_changes_between_members_as_percent_of_their_mean_size": 6.1}, "HSE06 against r²SCAN": {"on_each_member's_sign": {"agree": 6, "disagree": 0}, "on_each_pair's_order": {"agree": 8, "disagree": 0, "too_close_to_tell": 7}, "mean_difference": 0.983, "mean_absolute_difference_as_percent_of_the_mean_size": 4.7, "mean_absolute_difference_in_changes_between_members_as_percent_of_their_mean_size": 1.5}}}, {"quantity": "the mean over a film of the size of ⁷¹Ga's C_Q at the most changed metal within 4 Å at charge +2, in MHz", "methods_and_checks": ["Plane-wave PAW DFT in VASP 6.6.1, with the potentials In_d, Ga_d_GW, Zn, O and H, at 450 eV, in a periodic amorphous cell of about 72 metal atoms, made self-consistent at the one k-point (¼, ¼, ¼). Each run begins with a rough one in PBEsol, which in a charged cell gives a BRMIX warning, as it starts from neutral atoms. Every run is a single point at a structure that r²SCAN relaxed in our DFT code, in a cell that a learned potential had quenched. A defect's structure is a minimum from a search about one site. It needn't be the lowest there, nor its charge the stable one. The cell has one defect for about 100 O, and a uniform background cancels any charge. Its O are matched to the perfect film's by the least movement, which also names any vacant site, and a distance from the defect is from the nearest of that site and its H. r²SCAN and LAK are meta-GGAs, and HSE06 is a screened hybrid. A quadrupole coupling, as NMR sees it, is C_Q = eQV_zz/h, where V_zz is the largest principal value in size of the electric field gradient at the nucleus, with the atoms at rest and no spin. η is that tensor's asymmetry, from 0 to 1, and near 1 the sign of C_Q means little. Q is 2.85783 for ²H, −25.58 for ¹⁷O, 772 for ¹¹⁵In, 107 for ⁷¹Ga and 122 for ⁶⁷Zn, in mb (Pyykkö, Mol. Phys. 116, 1328, 2018), the last good to 8%. The cores are frozen, so their polarisation is left out. The atoms described are any H, any hydroxyl's O, the nearest metal to any H on metal and, where electrons are trapped, the nearby metal or pair of metals whose spheres gain most s electrons in r²SCAN. Beside an H, those must also match the metals that hold the electrons in our DFT code. If that leaves no O or no metal, the most changed one is added, which is that within 4 Å whose 1s level the defect moves most, up or down. In, Ga and Zn count as bonded to O within 2.65, 2.35 and 2.5 Å, and to H within 2.45, 2.2 and 2.25, and H to O within 1.3. Against PySCF's r²SCAN with all electrons in 11 small molecules, the gradients at In, Ga and Zn were on average 10 to 12% too small with the usual potentials, and 2 to 4% with semicore ones, which free the next s and p shells. With either they were about 4% too small at O, and 3% too large at H. In four cells of amorphous InGaZnO₄, semicore potentials raised In's by 10%, Ga's by 9% and Zn's by 4%. No value here is corrected for that. In five defects' cells with the usual potentials, a cutoff of 600 eV or four k-points moved an element's in r²SCAN by under 1% on average. No larger cell was tried, and no second code has repeated a film. Against seven measured couplings of Zn, Ga and O in crystalline oxides and hydroxides, r²SCAN's median miss was 20%, which misses our bar of 15%, LAK's 20% and HSE06's 18%. r²SCAN's were 20 to 26% too small at three Ga, 43% at the one Zn, and up to 17% too large at three O. With semicore potentials, which we tried afterwards, its median miss was 18%. We found none at In or H, or in a film. Sites with no such form, which can be most of them, give no value. Two sites that lead to one form count once, and a quantity is over those that have it in all its methods. The methods share their atoms, so they can agree on a difference that is only the sample's scatter."], "members": [{"member": "In:Ga:Zn = 0:1:0, cooled at 10 K/ps", "note": "Over 39 values, with a standard error of about 1.7. In 10, the form lies over another that a wider search found at its site. In 15, the form leaves a lasting rearrangement of the film. In 2, the form relaxes to another structure in HSE06.", "r²SCAN": 24.0, "LAK": 24.1, "HSE06": 24.8}, {"member": "In:Ga:Zn = 0:5:1, cooled at 10 K/ps", "note": "Over 28 values, with a standard error of about 2.4. In 12, the form leaves a lasting rearrangement of the film. In 9, the form lies over another that a wider search found at its site.", "r²SCAN": 26.5, "LAK": 26.6, "HSE06": 27.5}, {"member": "In:Ga:Zn = 0:2:1, cooled at 10 K/ps", "note": "Over 22 values, with a standard error of about 2.3. In 10, the form leaves a lasting rearrangement of the film. In 2, the form lies over another that a wider search found at its site.", "r²SCAN": 26.9, "LAK": 27.0, "HSE06": 28.0}, {"member": "In:Ga:Zn = 0:1:1, cooled at 10 K/ps", "note": "Over 9 values, with a standard error of about 6.1. In 4, the form leaves a lasting rearrangement of the film. In 1, the form lies over another that a wider search found at its site.", "r²SCAN": 36.1, "LAK": 36.2, "HSE06": 37.5}, {"member": "In:Ga:Zn = 0:1:2, cooled at 30 K/ps", "note": "Over 6 values, with a standard error of about 10.9. In 3, the form leaves a lasting rearrangement of the film. In 3, the form lies over another that a wider search found at its site.", "r²SCAN": 41.4, "LAK": 41.4, "HSE06": 43.1}, {"member": "In:Ga:Zn = 0:1:5, cooled at 30 K/ps", "note": "Over 4 values, with a standard error of about 9.9. In 1, the form leaves a lasting rearrangement of the film.", "r²SCAN": 52.9, "LAK": 52.9, "HSE06": 55.2}], "agreement": {"margin": 15.4, "all methods": {"on_each_member's_sign": {"agree": 6, "disagree": 0}, "on_each_pair's_order": {"agree": 5, "disagree": 0, "too_close_to_tell": 10}}, "LAK against r²SCAN": {"on_each_member's_sign": {"agree": 6, "disagree": 0}, "on_each_pair's_order": {"agree": 5, "disagree": 0, "too_close_to_tell": 10}, "mean_difference": 0.0667, "mean_absolute_difference_as_percent_of_the_mean_size": 0.2, "mean_absolute_difference_in_changes_between_members_as_percent_of_their_mean_size": null}, "HSE06 against r²SCAN": {"on_each_member's_sign": {"agree": 6, "disagree": 0}, "on_each_pair's_order": {"agree": 5, "disagree": 0, "too_close_to_tell": 10}, "mean_difference": 1.38, "mean_absolute_difference_as_percent_of_the_mean_size": 4.0, "mean_absolute_difference_in_changes_between_members_as_percent_of_their_mean_size": null}}}, {"quantity": "the mean over a film of the size of ⁶⁷Zn's C_Q at the most changed metal within 4 Å at charge +2, in MHz", "methods_and_checks": ["Plane-wave PAW DFT in VASP 6.6.1, with the potentials In_d, Ga_d_GW, Zn, O and H, at 450 eV, in a periodic amorphous cell of about 72 metal atoms, made self-consistent at the one k-point (¼, ¼, ¼). Each run begins with a rough one in PBEsol, which in a charged cell gives a BRMIX warning, as it starts from neutral atoms. Every run is a single point at a structure that r²SCAN relaxed in our DFT code, in a cell that a learned potential had quenched. A defect's structure is a minimum from a search about one site. It needn't be the lowest there, nor its charge the stable one. The cell has one defect for about 100 O, and a uniform background cancels any charge. Its O are matched to the perfect film's by the least movement, which also names any vacant site, and a distance from the defect is from the nearest of that site and its H. r²SCAN and LAK are meta-GGAs, and HSE06 is a screened hybrid. A quadrupole coupling, as NMR sees it, is C_Q = eQV_zz/h, where V_zz is the largest principal value in size of the electric field gradient at the nucleus, with the atoms at rest and no spin. η is that tensor's asymmetry, from 0 to 1, and near 1 the sign of C_Q means little. Q is 2.85783 for ²H, −25.58 for ¹⁷O, 772 for ¹¹⁵In, 107 for ⁷¹Ga and 122 for ⁶⁷Zn, in mb (Pyykkö, Mol. Phys. 116, 1328, 2018), the last good to 8%. The cores are frozen, so their polarisation is left out. The atoms described are any H, any hydroxyl's O, the nearest metal to any H on metal and, where electrons are trapped, the nearby metal or pair of metals whose spheres gain most s electrons in r²SCAN. Beside an H, those must also match the metals that hold the electrons in our DFT code. If that leaves no O or no metal, the most changed one is added, which is that within 4 Å whose 1s level the defect moves most, up or down. In, Ga and Zn count as bonded to O within 2.65, 2.35 and 2.5 Å, and to H within 2.45, 2.2 and 2.25, and H to O within 1.3. Against PySCF's r²SCAN with all electrons in 11 small molecules, the gradients at In, Ga and Zn were on average 10 to 12% too small with the usual potentials, and 2 to 4% with semicore ones, which free the next s and p shells. With either they were about 4% too small at O, and 3% too large at H. In four cells of amorphous InGaZnO₄, semicore potentials raised In's by 10%, Ga's by 9% and Zn's by 4%. No value here is corrected for that. In five defects' cells with the usual potentials, a cutoff of 600 eV or four k-points moved an element's in r²SCAN by under 1% on average. No larger cell was tried, and no second code has repeated a film. Against seven measured couplings of Zn, Ga and O in crystalline oxides and hydroxides, r²SCAN's median miss was 20%, which misses our bar of 15%, LAK's 20% and HSE06's 18%. r²SCAN's were 20 to 26% too small at three Ga, 43% at the one Zn, and up to 17% too large at three O. With semicore potentials, which we tried afterwards, its median miss was 18%. We found none at In or H, or in a film. Sites with no such form, which can be most of them, give no value. Two sites that lead to one form count once, and a quantity is over those that have it in all its methods. The methods share their atoms, so they can agree on a difference that is only the sample's scatter."], "members": [{"member": "In:Ga:Zn = 0:5:1, cooled at 10 K/ps", "note": "Over 7 values, with a standard error of about 5.0. In 4, the form leaves a lasting rearrangement of the film.", "r²SCAN": 29.9, "LAK": 30.4, "HSE06": 30.7}, {"member": "In:Ga:Zn = 0:2:1, cooled at 10 K/ps", "note": "Over 12 values, with a standard error of about 4.0. In 5, the form leaves a lasting rearrangement of the film. In 1, the form lies over another that a wider search found at its site.", "r²SCAN": 40.7, "LAK": 41.4, "HSE06": 41.4}, {"member": "In:Ga:Zn = 0:1:1, cooled at 10 K/ps", "note": "Over 27 values, with a standard error of about 2.7. In 15, the form leaves a lasting rearrangement of the film. In 7, the form lies over another that a wider search found at its site.", "r²SCAN": 32.7, "LAK": 33.2, "HSE06": 33.3}, {"member": "In:Ga:Zn = 0:1:2, cooled at 30 K/ps", "note": "Over 25 values, with a standard error of about 3.0. In 3, the form lies over another that a wider search found at its site. In 15, the form leaves a lasting rearrangement of the film.", "r²SCAN": 40.2, "LAK": 40.7, "HSE06": 41.1}, {"member": "In:Ga:Zn = 0:1:5, cooled at 30 K/ps", "note": "Over 25 values, with a standard error of about 2.2. In 11, the form leaves a lasting rearrangement of the film. In 4, the form lies over another that a wider search found at its site.", "r²SCAN": 48.7, "LAK": 49.2, "HSE06": 50.0}], "agreement": {"margin": 7.0, "all methods": {"on_each_member's_sign": {"agree": 5, "disagree": 0}, "on_each_pair's_order": {"agree": 8, "disagree": 0, "too_close_to_tell": 2}}, "LAK against r²SCAN": {"on_each_member's_sign": {"agree": 5, "disagree": 0}, "on_each_pair's_order": {"agree": 8, "disagree": 0, "too_close_to_tell": 2}, "mean_difference": 0.54, "mean_absolute_difference_as_percent_of_the_mean_size": 1.4, "mean_absolute_difference_in_changes_between_members_as_percent_of_their_mean_size": 0.9}, "HSE06 against r²SCAN": {"on_each_member's_sign": {"agree": 5, "disagree": 0}, "on_each_pair's_order": {"agree": 8, "disagree": 0, "too_close_to_tell": 2}, "mean_difference": 0.86, "mean_absolute_difference_as_percent_of_the_mean_size": 2.2, "mean_absolute_difference_in_changes_between_members_as_percent_of_their_mean_size": 3.5}}}, {"quantity": "the mean over a film of the size of ⁶⁷Zn's C_Q at a metal with a share of the trapped electrons at charge 0, in MHz", "methods_and_checks": ["Plane-wave PAW DFT in VASP 6.6.1, with the potentials In_d, Ga_d_GW, Zn, O and H, at 450 eV, in a periodic amorphous cell of about 72 metal atoms, made self-consistent at the one k-point (¼, ¼, ¼). Each run begins with a rough one in PBEsol, which in a charged cell gives a BRMIX warning, as it starts from neutral atoms. Every run is a single point at a structure that r²SCAN relaxed in our DFT code, in a cell that a learned potential had quenched. A defect's structure is a minimum from a search about one site. It needn't be the lowest there, nor its charge the stable one. The cell has one defect for about 100 O, and a uniform background cancels any charge. Its O are matched to the perfect film's by the least movement, which also names any vacant site, and a distance from the defect is from the nearest of that site and its H. r²SCAN and LAK are meta-GGAs, and HSE06 is a screened hybrid. A quadrupole coupling, as NMR sees it, is C_Q = eQV_zz/h, where V_zz is the largest principal value in size of the electric field gradient at the nucleus, with the atoms at rest and no spin. η is that tensor's asymmetry, from 0 to 1, and near 1 the sign of C_Q means little. Q is 2.85783 for ²H, −25.58 for ¹⁷O, 772 for ¹¹⁵In, 107 for ⁷¹Ga and 122 for ⁶⁷Zn, in mb (Pyykkö, Mol. Phys. 116, 1328, 2018), the last good to 8%. The cores are frozen, so their polarisation is left out. The atoms described are any H, any hydroxyl's O, the nearest metal to any H on metal and, where electrons are trapped, the nearby metal or pair of metals whose spheres gain most s electrons in r²SCAN. Beside an H, those must also match the metals that hold the electrons in our DFT code. If that leaves no O or no metal, the most changed one is added, which is that within 4 Å whose 1s level the defect moves most, up or down. In, Ga and Zn count as bonded to O within 2.65, 2.35 and 2.5 Å, and to H within 2.45, 2.2 and 2.25, and H to O within 1.3. Against PySCF's r²SCAN with all electrons in 11 small molecules, the gradients at In, Ga and Zn were on average 10 to 12% too small with the usual potentials, and 2 to 4% with semicore ones, which free the next s and p shells. With either they were about 4% too small at O, and 3% too large at H. In four cells of amorphous InGaZnO₄, semicore potentials raised In's by 10%, Ga's by 9% and Zn's by 4%. No value here is corrected for that. In five defects' cells with the usual potentials, a cutoff of 600 eV or four k-points moved an element's in r²SCAN by under 1% on average. No larger cell was tried, and no second code has repeated a film. Against seven measured couplings of Zn, Ga and O in crystalline oxides and hydroxides, r²SCAN's median miss was 20%, which misses our bar of 15%, LAK's 20% and HSE06's 18%. r²SCAN's were 20 to 26% too small at three Ga, 43% at the one Zn, and up to 17% too large at three O. With semicore potentials, which we tried afterwards, its median miss was 18%. We found none at In or H, or in a film. Sites with no such form, which can be most of them, give no value. Two sites that lead to one form count once, and a quantity is over those that have it in all its methods. The methods share their atoms, so they can agree on a difference that is only the sample's scatter."], "members": [{"member": "In:Ga:Zn = 0:2:1, cooled at 10 K/ps", "note": "Over 9 values, with a standard error of about 4.5. In 2, the form leaves a lasting rearrangement of the film.", "r²SCAN": 25.2, "LAK": 25.8, "HSE06": 26.2}, {"member": "In:Ga:Zn = 0:1:1, cooled at 10 K/ps", "note": "Over 21 values, with a standard error of about 2.2. In 1, the form leaves a lasting rearrangement of the film.", "r²SCAN": 26.2, "LAK": 26.8, "HSE06": 27.4}, {"member": "In:Ga:Zn = 0:1:2, cooled at 30 K/ps", "note": "Over 24 values, with a standard error of about 2.4. In 6, the form leaves a lasting rearrangement of the film.", "r²SCAN": 24.5, "LAK": 25.2, "HSE06": 25.5}, {"member": "In:Ga:Zn = 0:1:5, cooled at 30 K/ps", "note": "Over 33 values, with a standard error of about 1.8. In 4, the form leaves a lasting rearrangement of the film.", "r²SCAN": 21.8, "LAK": 22.5, "HSE06": 22.9}], "agreement": {"margin": 6.4, "all methods": {"on_each_member's_sign": {"agree": 4, "disagree": 0}, "on_each_pair's_order": {"agree": 0, "disagree": 0, "too_close_to_tell": 6}}, "LAK against r²SCAN": {"on_each_member's_sign": {"agree": 4, "disagree": 0}, "on_each_pair's_order": {"agree": 0, "disagree": 0, "too_close_to_tell": 6}, "mean_difference": 0.65, "mean_absolute_difference_as_percent_of_the_mean_size": 2.7, "mean_absolute_difference_in_changes_between_members_as_percent_of_their_mean_size": null}, "HSE06 against r²SCAN": {"on_each_member's_sign": {"agree": 4, "disagree": 0}, "on_each_pair's_order": {"agree": 0, "disagree": 0, "too_close_to_tell": 6}, "mean_difference": 1.07, "mean_absolute_difference_as_percent_of_the_mean_size": 4.4, "mean_absolute_difference_in_changes_between_members_as_percent_of_their_mean_size": null}}}]}